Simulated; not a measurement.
{"reaction": "[RuF₃(H₂O)₃] + e⁻ ⇌ [RuF₃(H₂O)₃]⁻", "what": "Reduction of Ru(III) with 3 × fluoride, at a net charge of 0, to Ru(II), with no proton", "ligand": {"name": "fluoride", "as_a_neutral_molecule": "HF", "SMILES_without_its_movable_protons,_and_with_its_donors_numbered": "[F-:1]"}, "about": "An equilibrium in water at 25 °C and infinite dilution, of the sort that decides what wet etches, cleans and polishes dissolve and keep in solution. A complex here has one central atom, and is given in its lowest form found, with whatever number of bound waters that has. Ions and ligands are crossed to fill series, so many of these species would really precipitate, polymerise or react further, or form too slowly to be seen, and none of that is considered.", "series": ["Reduction of M(III) with 3 × fluoride, at a net charge of 0, to M(II), with no proton", "Reduction of Ru(III) with 3 × L, at a net charge of 0, to Ru(II), with no proton", "Reduction of Ru(III) with n × fluoride, at a net charge of +3 − n, to Ru(II), with no proton", "Reduction of Ru(III) with 3 × fluoride, at a net charge of q, to Ru(II), with no proton"], "method": {"solvent": "There are two models of the water, both inside a continuum. The fuller one gives each solute 12 explicit outer waters, beyond any that are bound to its centre. The other has no outer waters. The continuum has no hydrogen bonds, and hydrates small or highly charged ions too weakly, so without outer waters a reaction that neutralises charge is often too favourable by many powers of ten.", "structures": "The learned potential OrbMol-v2, with a cheap continuum and corrections from DFT, searched the number of bound waters, the donors, the protons' places, the shape and the conformation. The lowest forms were then relaxed in B3LYP-D4 by PySCF, in C-PCM water with SMD's radii, with def2-SVP on H to F, def2-TZVP on heavier atoms (less the main groups' f functions), and diffuse functions on N, chalcogens and halogens. They were ranked by their free energy in ωB97M-V, the main method, less 8 kJ/mol for each bound water, which is our estimate of its gain from outer waters. The lowest was given outer waters, as were any close second and any likely form with one or two more bound waters, which may last only among outer ones. The lowest of those was then taken, by that method and the potential's vibrations, or by DFT's own where those were in doubt. It's used in every method. The model with no outer waters uses the form from which that cluster was begun, which needn't be its own lowest. Except under its clusters, a species is described below as it is with no outer waters.", "outer_waters": "The learned potential searched about 250 arrangements of the outer waters on that form, and B3LYP-D4 relaxed the whole of the likeliest cluster in which the solute keeps its protons and ligands. Its vibrations are from one-sided differences of DFT's forces, less the potential's estimate of their anharmonic error. A solute X has the chemical potential of X(H₂O)₁₂, less that of (H₂O)₁₂ at a twelfth of the liquid's concentration. One minimum so stands for the liquid's many arrangements. Bound waters may come off as it relaxes, which leaves more than 12 outer ones, and those further ones are subtracted at water's own chemical potential. The solute's conformation isn't searched again among the waters, so it may keep an inner hydrogen bond that they would really open. A free ligand, or an ion with only water's ligands, usually has the mean of two or three independent searches. Any CCSD(T) value with outer waters is ωB97M-V's, plus what CCSD(T) changes in the reaction without them, in which each proton is for this counted as H₃O⁺ less H₂O. There is none if a species has another form among the waters.", "free_energies": "All methods share the terms for nuclear motion: a rigid rotor with B3LYP-D4's unscaled harmonic vibrations, from differences of its forces, with Grimme's free-rotor entropy for modes under about 100 cm⁻¹. Small imaginary wavenumbers, which waters' nearly free turns often give, count as real. The terms include the spin's multiplicity and the symmetry number, which for a complex and its clusters is that of its donors on the nearest ideal polyhedron, halved if it's chiral and its ligand isn't. A linear complex has the whole molecule's, if that is larger. Other forms, conformers and orbital degeneracy aren't counted. Solutes are at 1 mol/L, and water is the pure liquid.", "stand_ins": "So it searched again, with a closed-shell element standing in for the centre, for the forms and outer waters of [RuF₃(H₂O)₃]⁻. DFT relaxed both results with the real element, and the second was taken if it was clearly lower or a new form.", "energies": "Final energies are single points by PySCF, in the def2-TZVPD basis with density fitting, in SMD's continuum of water at 25 °C, with SMD18's radii for Br and I and at least 2 Å for each metal. Elements past Kr have def2's scalar-relativistic core potentials, and there is no other relativity, no spin–orbit coupling and no counterpoise correction. The second continuum is C-PCM, with 1.2 times the van der Waals radii (1.32 Å for H, and at least 2.4 Å for metals) and no surface tensions. The values in a vacuum are on the same structures. There most ions with two or more negative charges don't bind their last electrons, which only the basis holds in. Open shells are unrestricted. Several fillings of the centre's open shell were tried where its levels lie close. ", "water": "With outer waters, a water molecule's chemical potential is the step from (H₂O)₁₂ to (H₂O)₁₃, by the means of about 16 searches of each. Without them, it's that of one molecule in the continuum, at 55.34 mol/L.", "protons": "With outer waters, the proton's chemical potential is calculated, as the step from (H₂O)₁₂ to H⁺(H₂O)₁₂. Without them it isn't calculated: its hydration free energy is −1112.5 kJ/mol, which Tissandier and colleagues derived from measurements (as given by Kelly, Cramer and Truhlar, J. Phys. Chem. B 111, 408).", "electrons": "The electron is at the standard hydrogen electrode, with H₂ gas at 1 bar calculated in the same method.", "properties": "Charges, spins and Wiberg's bond orders are of ωB97M-V's orbitals in SMD, in intrinsic atomic orbitals that are built on the free atoms' Hartree–Fock orbitals. The frontier levels are that calculation's too, where the lowest empty one is often a diffuse state, and the dipole is about the centre of mass.", "tests": "Of 464 species that were searched again with twice the starts, 13 came out over 14 kJ/mol lower with outer waters, which is 2.5 powers of ten in a constant, and 13 as much higher. The largest fall was 25 kJ/mol. Of 925 searches of outer waters on ions that had several, 1 ended over 25 kJ/mol above their middle one, or the lower of two. Such a stray is left out, but wouldn't be noticed in a complex with a ligand, which nearly always has only one. In 189 reactions with no outer waters, ωB97M-V/def2-QZVPPD was 2.9 kJ/mol from the main method on average (4.2% of their free energies' mean size). In 189 reactions with no outer waters, ωB97M-V by Psi4 was 0.9 kJ/mol from the main method on average (1.3% of their free energies' mean size).", "runs": "The runs below include those on rival forms, whose warnings needn't apply to the forms that are used."}, "results": [{"model": "with 12 outer waters", "equation": "[RuF₃(H₂O)₃] + e⁻ ⇌ [RuF₃(H₂O)₃]⁻", "known_error": "Against 76 potentials that were measured, or follow from measured constants, ωB97M-V's values with 12 outer waters were 0.20 V off on average (34% of their mean size), with a mean error of +0.12. The other methods' average misses were: PBE0-D3(BJ) 0.19, r²SCAN-D4 0.31, CCSD(T) 0.08 (on 12). Between like-charged cases that differ only in the ion or the ligand, the 104 changes were off by 35% of their measured mean size, and 96% of the 83 of 0.2 V or more had the right sign. Within one oxidation state, the 46 changes were off by 14% of their measured mean size, and 100% of the 35 of 0.2 V or more had the right sign. The check of ωB97M-V, whose marks were 0.3 V, 50% and 85%, was passed. For the 5 with this case's charges, the mean error was +0.05, with a standard deviation of 0.33. For the 5 with this ion, the mean error was +0.05, with a standard deviation of 0.07. Too few have this ligand to give an error for those.", "scatter": "Independent searches of one solute's outer waters scatter by about 6 kJ/mol, which here is a standard deviation of about 0.08 in the value.", "standard potential against the hydrogen electrode, in V": {"ωB97M-V": -0.35, "PBE0-D3(BJ)": -0.49, "r²SCAN-D4": -0.84}, "agreement": "The 3 methods agree in sign, and span 0.49, or 140% of ωB97M-V's value. They share the structures and the model of the water, whose errors aren't in that spread."}, {"model": "with no outer waters", "equation": "[RuF₃(H₂O)₃] + e⁻ ⇌ [RuF₃(H₂O)₃]⁻", "known_error": "Against 76 potentials that were measured, or follow from measured constants, ωB97M-V's values with no outer waters were 0.47 V off on average (83% of their mean size), with a mean error of +0.43. The other methods' average misses were: PBE0-D3(BJ) 0.36, r²SCAN-D4 0.27, LC-ωPBE-D3(BJ) 0.44, CCSD(T) 0.29 (on 12). Between like-charged cases that differ only in the ion or the ligand, the 104 changes were off by 29% of their measured mean size, and 99% of the 83 of 0.2 V or more had the right sign. Within one oxidation state, the 46 changes were off by 18% of their measured mean size, and 100% of the 35 of 0.2 V or more had the right sign. The check of ωB97M-V, whose marks were 0.3 V, 50% and 85%, was missed. For the 5 with this case's charges, the mean error was +0.32, with a standard deviation of 0.23. For the 5 with this ion, the mean error was +0.47, with a standard deviation of 0.24. Too few have this ligand to give an error for those.", "standard potential against the hydrogen electrode, in V": {"ωB97M-V": -0.6, "PBE0-D3(BJ)": -0.99, "r²SCAN-D4": -1.23, "LC-ωPBE-D3(BJ)": -0.95}, "agreement": "The 4 methods agree in sign, and span 0.63, or 105% of ωB97M-V's value. They share the structures and the model of the water, whose errors aren't in that spread.", "in_another_continuum": {"ωB97M-V in C-PCM": -0.5}}], "free_energy's_parts_kJ_per_mol, with H₂ as the reductant": {"ωB97M-V energy in a vacuum": 1351.1, "ωB97M-V SMD solvation": -157.6, "the protons' cited hydration": -1112.5, "B3LYP-D4 nuclear motion, with spin and symmetry": -23.4, "total with no outer waters": 57.6, "ωB97M-V change to the model with outer waters": -24.0, "total with 12 outer waters": 33.5}, "species": [{"species": "[RuF₃(H₂O)₃]", "spin": "doublet", "spins_tried": ["doublet"], "ωB97M-V_⟨S²⟩": 0.752, "coordination_number": 6, "shape": "octahedral", "opposite_each_other": ["F and F", "F and H₂O", "H₂O and H₂O"], "bonds_to_the_centre": [{"donor": "F", "B3LYP-D4_lengths_Å": [1.952, 1.976, 1.977], "ωB97M-V_bond_orders": [0.5, 0.45, 0.45]}, {"donor": "H₂O", "B3LYP-D4_lengths_Å": [2.095, 2.108, 2.108], "ωB97M-V_bond_orders": [0.31, 0.31, 0.31]}], "ωB97M-V_charges_e": {"Ru": 1.48, "F, on average": -0.69, "H₂O, on average": 0.19}, "ωB97M-V_spin_on_the_centre": 0.89, "most_positive_proton": {"on": "O", "ωB97M-V_charge_e": 0.445, "B3LYP-D4_bond_length_Å": 0.973}, "ωB97M-V_levels_eV": {"highest filled": -8.827, "lowest empty": -0.105}, "ωB97M-V_dipole_D": 13.07, "ωB97M-V_SMD_solvation_energy_kJ_per_mol": -233.3, "B3LYP-D4_zero_point_energy_kJ_per_mol": 214.7, "symmetry_number": 2, "searched": {"relaxations by the learned potential": 528, "constitutions ranked by DFT": 12, "forms that DFT began to relax": 14}, "B3LYP-D4_harmonic_wavenumbers_cm⁻¹": "52 80 120 144 161 163 175 188 195 208 212 235 390 407 417 482 485 508 529 594 604 734 745 763 1594 1597 1598 3715 3718 3718 3786 3787 3792", "B3LYP-D4_atoms_Å": "Ru 0.000 0.000 0.000; F 0.224 0.183 1.955; F -0.149 -0.238 -1.956; F -1.541 1.198 0.014; O -1.318 -1.622 0.278; O 1.649 -1.292 -0.032; O 1.248 1.677 -0.278; H -0.919 -2.379 0.742; H 1.575 2.033 0.567; H 1.537 -2.137 0.437; H 2.044 1.491 -0.805; H -1.638 -1.978 -0.569; H 2.494 -0.917 0.272", "its_clusters_with_outer_waters": [{"hydrogen_bonds_given_to_the_outer_waters": 6, "hydrogen_bonds_taken_from_them": 6, "ωB97M-V_charge_on_them_e": 0.15, "B3LYP-D4_bonds_to_the_centre_Å": {"F": [1.974, 1.993, 2.016], "H₂O": [2.042, 2.096, 2.115]}, "ωB97M-V_chemical_potential_less_that_with_no_outer_waters_kJ_per_mol": -55.9}], "the_first_cluster's_B3LYP-D4_atoms_Å": "Ru 0.000 0.000 0.000; F -0.178 0.277 1.966; F 0.189 -0.285 -1.987; F -1.394 1.356 -0.335; O -1.510 -1.475 0.132; O 1.434 -1.417 0.324; O 1.437 1.521 -0.117; H -1.151 -2.285 0.567; H 1.717 1.768 0.800; H 1.095 -2.224 0.795; H 2.282 1.224 -0.558; H -1.798 -1.748 -0.780; H 2.290 -1.109 0.739; O -0.100 1.812 -3.779; H -0.060 1.112 -3.096; H 0.151 2.644 -3.306; O 3.458 3.048 -2.782; H 3.171 2.495 -3.557; H 4.158 3.628 -3.117; O 3.696 -0.368 1.261; H 4.444 -0.930 1.514; H 3.956 0.080 0.423; O 2.480 1.364 -4.694; H 2.650 0.503 -4.257; H 1.527 1.530 -4.488; O 2.131 1.612 2.526; H 2.787 0.919 2.300; H 1.287 1.121 2.599; O 0.802 4.098 -2.530; H 1.738 3.824 -2.441; H 0.400 4.059 -1.631; O -1.968 -1.836 -2.493; H -1.760 -2.709 -2.861; H -1.140 -1.316 -2.579; O 3.774 0.804 -1.222; H 3.486 0.125 -1.878; H 3.865 1.640 -1.737; O 2.599 -0.904 -3.009; H 1.693 -0.810 -2.637; H 2.755 -1.855 -3.107; O -0.019 -3.293 1.526; H -0.169 -2.916 2.433; H 0.037 -4.256 1.616; O -0.665 3.928 -0.173; H -0.930 2.977 -0.198; H -0.134 4.013 0.633; O -0.490 -1.760 3.685; H -0.377 -0.965 3.113; H 0.210 -1.694 4.352"}, {"species": "[RuF₃(H₂O)₃]⁻", "spin": "singlet", "spins_tried": ["singlet"], "coordination_number": 6, "shape": "octahedral", "opposite_each_other": ["F and H₂O", "F and H₂O", "F and H₂O"], "bonds_to_the_centre": [{"donor": "F", "B3LYP-D4_lengths_Å": [2.085, 2.087, 2.093], "ωB97M-V_bond_orders": [0.33, 0.32, 0.32]}, {"donor": "H₂O", "B3LYP-D4_lengths_Å": [2.175, 2.178, 2.184], "ωB97M-V_bond_orders": [0.25, 0.25, 0.24]}], "ωB97M-V_charges_e": {"Ru": 0.98, "F, on average": -0.78, "H₂O, on average": 0.12}, "most_positive_proton": {"on": "O", "ωB97M-V_charge_e": 0.429, "B3LYP-D4_bond_length_Å": 0.971}, "ωB97M-V_levels_eV": {"highest filled": -7.011, "lowest empty": 0.745}, "ωB97M-V_dipole_D": 12.2, "ωB97M-V_SMD_solvation_energy_kJ_per_mol": -390.9, "B3LYP-D4_zero_point_energy_kJ_per_mol": 207.6, "symmetry_number": 3, "searched": {"relaxations by the learned potential": 672, "constitutions ranked by DFT": 21, "forms that DFT began to relax": 22}, "B3LYP-D4_harmonic_wavenumbers_cm⁻¹": "35 81 104 113 131 150 157 174 175 185 227 266 337 341 344 386 392 416 533 574 583 607 620 630 1579 1586 1587 3649 3672 3722 3768 3780 3802", "B3LYP-D4_atoms_Å": "Ru 0.000 0.000 0.000; F 1.399 -0.171 1.536; F 0.509 -1.801 -0.923; F -1.563 -0.639 1.237; O -0.625 1.848 0.967; O -1.445 0.141 -1.631; O 1.616 0.629 -1.312; H -1.334 1.464 1.520; H -1.330 -0.662 -2.167; H 2.400 0.911 -0.811; H -1.278 0.874 -2.247; H 1.864 -0.233 -1.698; H 0.047 2.147 1.603", "its_clusters_with_outer_waters": [{"hydrogen_bonds_given_to_the_outer_waters": 6, "hydrogen_bonds_taken_from_them": 9, "ωB97M-V_charge_on_them_e": -0.22, "B3LYP-D4_bonds_to_the_centre_Å": {"F": [2.117, 2.13, 2.156], "H₂O": [2.14, 2.167, 2.175]}, "ωB97M-V_chemical_potential_less_that_with_no_outer_waters_kJ_per_mol": -87.0}], "the_first_cluster's_B3LYP-D4_atoms_Å": "Ru 0.000 0.000 0.000; F 1.364 -0.098 1.633; F 0.477 -2.025 -0.566; F -1.546 -0.784 1.216; O -0.562 2.007 0.484; O -1.411 0.154 -1.638; O 1.601 0.809 -1.229; H -1.410 1.989 0.992; H -1.457 -0.729 -2.094; H 2.257 1.246 -0.635; H -1.020 0.753 -2.321; H 2.082 0.035 -1.630; H 0.079 2.555 1.003; O 0.138 1.554 -3.374; H 0.800 1.561 -2.644; H 0.087 2.458 -3.716; O 1.215 -4.047 0.928; H 1.606 -4.698 0.327; H 0.882 -3.322 0.339; O 0.921 -1.015 -4.340; H 0.653 -0.091 -4.157; H 1.631 -1.189 -3.688; O -2.963 1.376 1.629; H -3.437 1.425 0.769; H -2.512 0.494 1.580; O 3.053 1.685 0.913; H 2.498 0.951 1.305; H 3.976 1.488 1.132; O 4.653 -1.819 -0.311; H 4.094 -1.911 0.508; H 5.130 -0.983 -0.196; O 2.571 -1.535 -2.085; H 1.834 -1.871 -1.518; H 3.386 -1.657 -1.537; O 3.030 -2.123 1.848; H 2.393 -1.366 1.787; H 2.483 -2.903 1.602; O -3.901 1.214 -1.009; H -3.966 2.053 -1.489; H -3.031 0.836 -1.281; O 1.271 3.542 1.793; H 1.363 4.400 1.352; H 2.059 3.018 1.512; O -1.031 -2.282 -2.740; H -0.470 -2.370 -1.932; H -0.402 -1.929 -3.411; O -0.798 -2.336 3.188; H -1.074 -1.735 2.447; H -1.076 -1.877 3.993"}], "run_times": ["a search by a learned potential (OrbMol-v2, with a cheap continuum), with single points by B3LYP-D4 in C-PCM water in PySCF, 4 runs (3 to 16 atoms): 18 to 225 s each on 8 vCPUs (AMD EPYC).", "relaxation of the likeliest forms by B3LYP-D4 in C-PCM water, in PySCF, 5 runs (13 to 16 atoms): 48 to 627 s each on 8 vCPUs (AMD EPYC).", "a search by a learned potential (OrbMol-v2, with a cheap continuum), with single points and forces by B3LYP-D4 in C-PCM water in PySCF, 2 runs (13 to 16 atoms): 149 to 217 s each on 8 vCPUs (AMD EPYC, Intel Xeon).", "relaxation of the likeliest forms by B3LYP-D4 in C-PCM water, in PySCF, 2 runs (3 to 4 atoms): 17 to 35 s each on 4 vCPUs (AMD EPYC, Intel Xeon).", "vibrations by B3LYP-D4 in C-PCM water, in PySCF, 2 runs (2 to 3 atoms): 5 to 7 s each on 4 vCPUs (AMD EPYC).", "def2-TZVPD single points in PySCF, in four functionals in SMD water, and in ωB97M-V also in C-PCM and a vacuum, 11 runs (2 to 13 atoms): 5 to 333 s each on 4 vCPUs (AMD EPYC, Intel Xeon).", "vibrations by B3LYP-D4 in C-PCM water, in PySCF, 2 runs (13 atoms): 127 to 128 s each on 16 vCPUs (AMD EPYC).", "a search of outer waters by a learned potential (OrbMol-v2, with a cheap continuum), 2 runs (49 atoms): 541 to 696 s each on 32 vCPUs (AMD EPYC, Intel Xeon).", "relaxation with outer waters by B3LYP-D4 in C-PCM water, in PySCF, 3 runs (49 atoms): 748 to 938 s each on 16 vCPUs (AMD EPYC).", "vibrations with outer waters by B3LYP-D4 in C-PCM water, in PySCF, 5 runs (49 atoms): 1,075 to 1,620 s each on 32 vCPUs (AMD EPYC, Intel Xeon).", "def2-TZVPD single points in PySCF, in three functionals in SMD water, 2 runs (49 atoms): 1,083 to 1,323 s each on 16 vCPUs (AMD EPYC).", "a search by a learned potential (OrbMol-v2, with a cheap continuum and a closed-shell stand-in for the centre), with single points by B3LYP-D4 in C-PCM water in PySCF (10 atoms): 123 s on 8 vCPUs (AMD EPYC).", "a search by a learned potential (OrbMol-v2, with a cheap continuum and a closed-shell stand-in for the centre), with single points and forces by B3LYP-D4 in C-PCM water in PySCF (13 atoms): 233 s on 8 vCPUs (AMD EPYC).", "a search of outer waters by a learned potential (OrbMol-v2, with a cheap continuum), with a closed-shell stand-in for the centre (49 atoms): 1,321 s on 32 vCPUs (AMD EPYC).", "relaxation by B3LYP-D4 in C-PCM water, in PySCF (2 atoms): 17 s on 4 vCPUs (AMD EPYC)."]}